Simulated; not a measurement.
{"formula": "LaRh2Al2", "space_group": "P4/nmm", "property": "optical response and colour of a metal", "method": {"name": "r²SCAN", "program": "dft", "known_error": "In our tests on 21 metals, its reflectance near 633 nm missed the measured one by 4 percentage points in the median, but by 19 to 28 in copper, TiN and AuAl₂, and in an earlier test by 38 in VN."}, "notes": ["The spectrum is that of independent particles, without local fields or spin–orbit coupling. The free electrons' damping isn't calculated, but taken as 0.1 eV. The transitions between bands are smeared by 0.1 eV, and their lifetimes, which would smooth peaks and dips, are left out.", "A reflectance is a flat surface's at normal incidence, and the colour is that of its mirror reflection in daylight. They and ε are means over polarisations. The film is free-standing and has that mean ε, and the sunlight is AM1.5G. The sphere is far smaller than the wavelength, and a value for a range is a mean over photon energy. The dip is the lowest clear local minimum from 390 to 750 nm, and its place is only rough.", "r²SCAN misplaces the f levels of La, so the transitions from or to them are unreliable.", "The lowest plasmon is taken as the first energy at which ε₁ rises through zero with an ε₂ under 2, or under 5 if that zero is sharp. The strongest peak of energy loss can lie far higher. Over 8 eV ε₁ often grazes zero, so the plasmon can be many eV wide, and another zero could have counted. Its energy hasn't been tested against measurement."], "values": {"unscreened_plasma_energy_of_free_electrons_eV": 3.78, "least_unscreened_plasma_energy_over_polarisations_eV": 2.95, "polarisation_of_plasmon_and_onset": "across c", "lowest_plasmon_eV": 13.78, "interband_onset_eV": null, "reflectance_percent": {"450 nm": 57, "550 nm": 55, "633 nm": 52, "650 nm": 53}, "permittivity_at_633_nm": {"ε1": 0.22, "ε2": 19}, "dip_in_reflectance": {"wavelength_nm": 630, "reflectance_percent": 52}, "interband_ε2": {"0.5 eV": 56, "0.75 eV": 51, "1 eV": 40, "1.25 eV": 30, "1.5 eV": 25, "2 eV": 19, "3 eV": 13, "5 eV": 5.8}, "colour_CIELAB": {"L*": 79, "a*": -2, "b*": -2, "C*": 3}, "sunlight_absorbed_by_an_opaque_piece_percent": 40, "daylight_through_a_10_nm_film_percent": 23, "width_of_hyperbolic_range_eV": 0.0, "absorption_of_a_small_sphere_in_water_um2_per_um3": {"400 to 700 nm": 16, "700 to 1350 nm": 5.5}, "mean_interband_ε2_from_800_to_2500_nm": 40}, "structure": {"origin_choice": 2, "cell": {"a": 4.317, "c": 10.123}, "sites": [["La", "2c", 0.25, 0.25, 0.24], ["Rh", "2a", 0.75, 0.25, 0], ["Rh", "2c", 0.25, 0.25, 0.63], ["Al", "2b", 0.75, 0.25, 0.5], ["Al", "2c", 0.25, 0.25, 0.883]], "relaxed_in": "r²SCAN", "starting_structure": "a calculated one from the Open Quantum Materials Database"}, "ground_state": {"method": "r²SCAN", "program": "dft", "energy_above_hull_meV_per_atom": 43, "magnetic_order": "none"}, "notes_on_the_results": {"notes": ["The free electrons' plasma energy is 3.78 eV (4.1 across c and 3.0 along c). The plasmon is given for light polarised across c, where the crystal conducts best. That polarisation's ε₁ first rises through zero at 1.78 eV, but with an ε₂ of 19 that is too damped to count as a plasmon. The lowest zero that is sharp, or has little loss, is the plasmon at 13.78 eV.", "Up to 8 eV, the mean ε₂ of the transitions between bands has a local peak of 5.2 at 6.5 eV. For light polarised across c, the ε₂ of the transitions between bands is already over 1 at 0.3 eV, the lowest energy that is looked at, so no onset is given. A clear window, in which it stays under 1 just above the plasmon, is looked for only where the plasmon lies under 5 eV.", "At 633 nm, by axis, ε is 0.51 + 23i across c and −0.36 + 12i along c. Depending on the polarisation, it reflects 56% across c and 45% along c, a contrast of 10 points by the unrounded values.", "The absorption of a small sphere of it in water has no strong, clear peak between 0.5 and 5 eV, but rises to 86 μm² per μm³ by 5 eV. The sphere's plasmon needs ε₁ near −3.5 and a small ε₂.", "From 1.99 eV to 2.62 eV, ε₁ is negative for one polarisation and positive for another, and that is the widest of several such stretches. But to count as hyperbolic it has to be larger in size than ε₂ in both, and no such range is 0.05 eV wide. Within that stretch it comes nearest at 2.23 eV, where ε is −4.2 + 21i across c and 3.5 + 17i along c."]}, "run_times": {"this_property": ["r²SCAN single point with independent-particle optics (10 atoms, 294 k-points, 147-point k-mesh for the optics, 153 bands, k·p interpolation between the k-points): 67 s on 4 vCPUs (AMD EPYC)."]}}